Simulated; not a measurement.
{"formula": "CaAu2F12", "space_group": "C2", "property": "Pockels effect", "method": {"name": "r²SCAN perturbation theory for χ⁽²⁾, the Raman tensors and the Born charges, and r²SCAN+rVV10 finite displacements for the vibrations at Γ, in a clamped cell at 0 K and at low optical frequency", "program": "The DFT code, with our own scripts for combining those by Veithen, Gonze and Ghosez's formula", "known_error": "In our tests on ten bulk crystals with gaps over 1.5 eV in r²SCAN, a main entry was typically 16% from the measured one and 0.6 to 1.3 times it, but three or four times off against films of AlN and GaN, and other entries were rougher."}, "notes": ["r is in Voigt's notation, with x along a, y along b and z normal to both. Symmetry gives the entries that aren't listed, and all change sign in the inverted crystal.", "Each largest value is over all polarisations of the light and directions of the field. The field's sense, which isn't given, is the one that makes r positive, and its parts' signs follow that.", "A field E changes the refractive index n by −n³rE/2.", "The electrons' and the ions' parts are given for the six largest entries only.", "The values leave out spin–orbit coupling.", "The remaining notes are on the crystal's structure and ground state.", "In our tests on compounds of Rh, Ir, Pd, Pt or Au with oxygen or a halogen, the gap in r²SCAN+rVV10 was typically 30 to 50% narrower than HSE06's, which may itself be too wide."], "values": {"largest_r_pm_per_V": 0.82, "largest_n3r_pm_per_V": 3.48, "largest_n3r_over_the_permittivity_along_the_field_pm_per_V": 0.87, "of_the_largest_r": {"light_polarised": "at θ = 31° from z and φ = 0° from x", "field": "along b", "electrons_part_pm_per_V": 0.07, "ions_part_pm_per_V": 0.75, "clamped_permittivity_along_the_field": 4.02, "vibrations_that_give_most": [{"frequency_cm-1": 212, "part_pm_per_V": 0.39, "kinetic_energy": "96% on F"}, {"frequency_cm-1": 312, "part_pm_per_V": 0.27, "kinetic_energy": "71% on F and 21% on Ca"}, {"frequency_cm-1": 220, "part_pm_per_V": -0.25, "kinetic_energy": "95% on F"}]}, "r_pm_per_V": {"r61": -0.64, "r32": -0.61, "r43": -0.43, "r52": -0.35, "r22": 0.26, "r12": -0.22, "r63": -0.22, "r41": 0.17}, "electrons_parts_pm_per_V": {"r61": -0.05, "r32": -0.04, "r43": -0.04, "r52": -0.03, "r22": 0.08, "r12": -0.05}, "ions_parts_pm_per_V": {"r61": -0.59, "r32": -0.57, "r43": -0.39, "r52": -0.33, "r22": 0.17, "r12": -0.17}, "refractive_indices_for_light_polarised": {"at θ = 67° from z and φ = 0° from x": 1.615, "along b": 1.619, "at θ = 23° from z and φ = 180° from x": 1.629}}, "structure": {"cell": {"a": 5.104, "b": 8.717, "c": 9.591, "beta": 100.35}, "sites": [["Ca", "2a", 0, 0, 0], ["Au", "4c", 0.0849, 0.6629, 0.2642], ["F", "4c", 0.0921, 0.5033, 0.8614], ["F", "4c", 0.1221, 0.8126, 0.8616], ["F", "4c", 0.146, 0.1734, 0.8567], ["F", "4c", 0.1865, 0.6542, 0.6277], ["F", "4c", 0.2171, 0.0135, 0.6218], ["F", "4c", 0.2414, 0.32, 0.6213]], "relaxed_in": "r²SCAN+rVV10", "starting_structure": "a guess, made by putting other elements into another crystal's structure, and relaxing or resizing it with learned potentials"}, "ground_state": {"method": "r²SCAN+rVV10", "program": "dft", "energy_above_hull_meV_per_atom": 0, "magnetic_order": "none"}, "notes_on_the_results": {"notes": ["The electrons' response keeps r²SCAN's own gap, which is about 2.5 eV on its k-mesh, though a mesh can miss the band edges. The cell is clamped, as above its acoustic resonances, so the part that a piezoelectric strain adds is left out.", "The product n³r is largest for about the same light and field as r.", "The ratio of n³r to the clamped permittivity along the field is largest for about the same light and field as r.", "The remaining notes are on the crystal's structure and ground state.", "The crystal's relaxation began in space group P1 with 15 atoms in the primitive cell, and ended within 0.03 Å of the higher symmetry of space group C2.", "An estimate puts this formula's other structure higher. It rests on a stored DFT result in the DFT code's r²SCAN, shifted by a fit to the scale of the DFT code's r²SCAN+rVV10. Only the shift depends on a structure that a learned potential relaxed."]}, "run_times": {"this_property": ["r²SCAN DFPT Raman tensors and χ⁽²⁾ with their ground state (15 atoms, 75 k-points, further k-points of its own for the field's response): 3.4 min on 16 vCPUs (Intel Xeon).", "r²SCAN+rVV10 finite-difference Γ-point phonons with their ground state (15 atoms, 96 k-points): 15 min on 16 vCPUs (Intel Xeon).", "r²SCAN DFPT permittivity and Born charges with their ground state (15 atoms, 96 k-points, further k-points of its own for the field's response): 52 s on 16 vCPUs (Intel Xeon).", "Together these used 5.2 vCPU-hours."]}}